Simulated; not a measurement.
{"formula": "InSiS3", "space_group": "C2/m", "property": "self-trapping of a carrier as a small polaron", "of": {"carrier": "electron"}, "method": {"name": "r²SCAN+rVV10 supercell at one k-point, searched from several distortions in PBEsol, with the carrier's self-interaction avoided by taking its energy from an orbital of the distorted, neutral cell and its forces from a run with a twentieth of it, and corrected for the cell's size", "program": "VASP 6.6.1, with our DFT code for the permittivities, and pydefect 0.10.1 for the correction", "known_error": "In 34 cases in oxides and halides, of which only three were free holes, it agreed with measurement on whether a carrier traps itself."}, "notes": ["A starting distortion around a single atom was calculated for In and Si, and for no other element.", "The remaining notes are on the crystal's structure and ground state.", "The gap in r²SCAN+rVV10 is typically 20 to 30% too narrow, by our tests."], "values": {"trapping_energy_eV": 0.0}, "structure": {"cell": {"a": 11.987, "b": 3.532, "c": 10.344, "beta": 91.49}, "sites": [["In", "4i", 0.0937, 0, 0.082], ["Si", "4i", 0.3942, 0, 0.2956], ["S", "4i", 0.1464, 0, 0.5897], ["S", "4i", 0.3091, 0, 0.1141], ["S", "4i", 0.4303, 0, 0.7359]], "relaxed_in": "r²SCAN+rVV10", "starting_structure": "a calculated one from the Alexandria database"}, "ground_state": {"method": "r²SCAN+rVV10", "program": "our DFT code", "energy_above_hull_meV_per_atom": 61, "magnetic_order": "none"}, "notes_on_the_results": {"notes": ["The supercell has 50 atoms, and its images lie 10.3 Å apart. In that cell, at one mean-value k-point, away from Γ, VASP relaxed five starting distortions with PBEsol, and then with r²SCAN+rVV10 the lowest that stayed localised and the likeliest that didn't. In r²SCAN+rVV10, at that k-point, the undistorted cell's lowest empty orbital is 46% on Si, 41% on S and 12% on In, counting only what lies within spheres about the atoms, which would miss much of it if it is s-like. The electron's level is the energy of the lowest empty orbital of the distorted, neutral cell.", "A localised electron is only metastable, and costs 0.03 eV more than a free one at the conduction-band bottom. So the trapping energy is given as 0, though that cost is within this method's error. Its level lies 0.37 eV below that edge, and the distortion costs 0.40 eV.", "The carrier is shared by two In that were already bonded, and hold 25% of its orbital each. Their bond lengthens from 2.79 to 2.87 Å. The first In's 5 bonds to S, of 2.59 to 2.98 Å, lengthen by between 0.05 and 0.14 Å.", "These energies already include pydefect's correction for the cell's small size, mostly for the ions' polarisation beyond it. It lowers the electron's energy by 0.14 eV and deepens its level by 0.26 eV, but those parts depend on the supercell, and only the totals belong to the crystal. The correction uses a high-frequency permittivity of 5.5 to 6.9 by axis, and a static permittivity of 7.3 to 14.6 by axis.", "The remaining notes are on the crystal's structure and ground state.", "The crystal lies 61 meV per atom above another structure of this formula, one built by analogy with a form of InSiTe₃, in space group P-31m."]}, "run_times": {"this_property": ["Our DFT code, r²SCAN single point, 2 runs (10 atoms): 8 s (60 k-points) and 14 s (192 k-points) on 4 vCPUs (AMD EPYC).", "Our DFT code, r²SCAN single point with band energies (10 atoms, 60 k-points, bands at 105 k-points): 8 s on 16 vCPUs (AMD EPYC).", "Our DFT code, r²SCAN single point with band energies, 2 runs (10 atoms, 60 k-points): 9 s (bands at 44 k-points) and 11 s (bands at 33 k-points) on 4 vCPUs (AMD EPYC).", "Our DFT code, r²SCAN DFPT Γ-point phonons, permittivity and Born charges with their ground state (10 atoms, 80 k-points, further k-points of its own for the field's response): 22 s on 16 vCPUs (AMD EPYC).", "pydefect, finite-size charge corrections, 4 runs: 3 to 4 s each on 4 vCPUs (AMD EPYC), summing to 15 s."]}}